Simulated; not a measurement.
{"formula": "Ag2Ga2Sn", "space_group": "P4/mbm", "property": "relaxed structure and formation energy", "method": {"name": "r²SCAN", "program": "dft", "known_error": "On alloys and other crystals with few anions or none in our tests, it missed measured formation enthalpies by 0.05 eV per atom and volumes by 1.5% on average. Its competing phases and elements may have used any of our builds. Put on one zero, their energies agreed within 0.13 meV per atom in nine of ten, but about one magnetic run in fifty ended in another state."}, "notes": ["A learned potential took the relaxation's first steps, and DFT finished it. No distortion of lower symmetry was looked for, except any that an order of spins or orbitals brings, so the crystal may be unstable against one.", "The values with spin–orbit coupling rest on a further run, with no atom moved. All the others leave it out.", "The hull is built from a list of measured and predicted phases of these elements, in the same method. Most of those were relaxed by a learned potential and then loosely by DFT, which in a few left the potential's cell as it was.", "In our tests the cohesive energies of 22 transition metals missed by 0.4 eV per atom on average, and a compound carries its elements' errors in proportion.", "The states at the Fermi level are averaged over about 0.1 eV.", "The formation energy is relative to fcc Ag, α-Ga and grey Sn.", "Our list of phases has no other structure of this formula, so none was compared.", "r²SCAN puts grey tin, the reference for Sn, about 0.1 eV per atom too far below white tin, the metal (against the real difference in Mehl et al., arXiv:2010.07168). So a metal's formation energy can be about 0.1 eV too high for each Sn atom, as our fit to measured intermetallics also finds, with a wide scatter. That changes its energy above the hull only where elemental Sn is a competing phase."], "structure": {"cell": {"a": 7.97, "c": 3.081}, "sites": [["Ag", "4g", 0.1279, 0.6279, 0], ["Ga", "4h", 0.3294, 0.8294, 0.5], ["Sn", "2a", 0, 0, 0]], "relaxed_in": "r²SCAN", "before_relaxation": {"source": "a calculated one from the Alexandria database", "space_group": "P4/mbm", "cell": {"a": 8.075, "c": 3.088}, "sites": [["Ag", "4g", 0.1281, 0.6281, 0], ["Ga", "4h", 0.3289, 0.8289, 0.5], ["Sn", "2a", 0, 0, 0]]}}, "values": {"formation_energy_eV_per_atom": 0.154, "energy_above_hull_meV_per_atom": 161, "cohesive_energy_eV_per_atom": 2.78, "band_gap_eV": 0.0, "states_at_fermi_level_per_eV_per_atom": 0.36, "unenhanced_sommerfeld_coefficient_mJ_per_K2_per_mol_of_atoms": 0.84, "density_g_per_cm3": 8.04, "volume_Å3_per_atom": 19.58, "magnetic_order": "none", "formation_energy_with_spin_orbit_eV_per_atom": 0.155, "band_gap_with_spin_orbit_eV": 0.0, "states_at_fermi_level_with_spin_orbit_per_eV_per_atom": 0.35, "dimensions_of_bonding": 3, "is_polar": false, "nearest_neighbours_Å": {"Ag–Ga": 2.74, "Sn–Sn": 3.08}, "neighbours": {"Ag": "6 Ga (2 at 2.74 and 4 at 2.85 Å), 3 Ag (1 at 2.88 and 2 at 3.08 Å) and 2 Sn at 3.14 Å", "Ga": "6 Ag (2 at 2.74 and 4 at 2.85 Å), 2 Ga at 3.08 Å and 4 Sn at 3.33 Å", "Sn": "2 Sn at 3.08 Å, 4 Ag at 3.14 Å and 8 Ga at 3.33 Å"}, "lowest_mixture_of_other_formulas": [{"formula": "Ag3Ga", "space_group": "R3", "share_of_atoms": 0.533, "formation_energy_eV_per_atom": -0.014, "structure_is_by_analogy": true}, {"formula": "Ga", "share_of_atoms": 0.267}, {"formula": "Sn", "share_of_atoms": 0.2}], "energy_above_that_mixture_meV_per_atom": 161}, "notes_on_the_results": {"notes": ["No lower state came from starting with parallel or opposed spins."]}, "run_times": {"relaxation_and_ground_state": ["The learned potential PET-MAD, first guess at the structure, which DFT may not use (10 atoms): 12 s on 4 vCPUs (AMD EPYC).", "r²SCAN single point, 7 runs (10 atoms): from 15 s (192 k-points, light settings) to 40 s (192 k-points, spin-polarised, light settings) on 4 vCPUs (Intel Xeon), summing to 3.1 min.", "r²SCAN single point, 3 runs (20 atoms, 96 k-points, spin-polarised, light settings): 12 to 26 s each on 16 vCPUs (Intel Xeon), summing to 59 s.", "r²SCAN relaxation (10 atoms, 224 k-points, 8 steps): 11 s on 16 vCPUs (Intel Xeon).", "r²SCAN single point with band energies (10 atoms, 224 k-points, bands at 138 k-points): 16 s on 16 vCPUs (Intel Xeon).", "r²SCAN single point with density of states (10 atoms, 108 k-points, 864-point k-mesh for the density of states): 30 s on 4 vCPUs (Intel Xeon).", "r²SCAN+SOC single point with density of states (10 atoms, 108 k-points, 864-point k-mesh for the density of states): 30 s on 16 vCPUs (Intel Xeon).", "Together these used 46 vCPU-minutes."]}}